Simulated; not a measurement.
{"what": "The least recoil energy that knocks SiF off a surface, as in sputtering and in the ion step of plasma atomic layer etching", "surface": "Si(100)-(2×1), with one F on each dimer atom", "kick": "It's given to the group SiF, led by its Si, 25° from the outward normal, towards one azimuth that was drawn at random from those with no atom straight ahead. All its atoms get the same velocity, whereas a real collision usually hits one. Of a recoil of the Si alone, only 60% would be the motion of the group as a whole, so its threshold could be quite different.", "series": "Other records change the material, its ending, the modifier, its coverage, the kicked atoms or the angle.", "method": "Born–Oppenheimer molecular dynamics in plane-wave PAW DFT, with r²SCAN in VASP, a cutoff of 400 eV and no dipole correction. It has a shifted 2×2 mesh, Gaussian smearing of 0.08 eV, whose free energy it follows, and the PAW files F, H and Si.", "search": "The kicked atoms are given one common velocity, and the rest start still, at 0 K. Velocity Verlet moves them on VASP's forces, with no thermostat and a time step that keeps each move under about 0.1 Å. As bonds stretch, the electrons are solved again from spin-polarised starts, and a lower state is taken. A trial near the threshold then goes back to about where that state became the lower. The energy that it still gains is added to the outward motion of the kicked atoms and their ligands. A trial ends once the leading atom has turned back, or has come clear, with whatever it carries, by 2.5 Å more than the covalent radii's sum and at least 4 Å, or by 0.8 Å less once it's over the whole slab and pulled by under 0.2 eV/Å. One that does neither in 1.6 ps or 700 steps, or that nears the slab's next image, counts as not leaving. One that is clear counts as leaving if it has energy to spare. That is its kinetic energy along the normal, less the binding that remains and the numerical drift of the total energy, of which a hot molecule, or one with atoms that weren't kicked, is charged only its rise's share. The binding comes from the slab and the fragment calculated apart, each neutral and as it stands. Kicks are tried until one that takes it off and one that doesn't lie within 6%. That assumes that a stronger kick never does less, which can fail where the atom runs into others or can take them with it. Where that seemed likely, a weaker kick was tried too.", "limits": "This is one site and one direction, and counts only the first flight. What leaves is taken to be neutral, and the electrons stay in their lowest state that was found. Their total spin is free to change, which a real flight may be too quick for, and would then cost more. There are no vibrations, which would spread the threshold, and no spin–orbit coupling, which would lower it for a heavy open-shell atom. It isn't the ion energy at which sputtering begins, since an ion passes on only part of its energy, and that has to be turned outwards.", "check_against_measurements": "Three thresholds in r²SCAN were checked against electron-beam damage. A threshold's largest part is the energy to free an atom, which was checked by 24 elements' cohesive energies, without zero-point or spin–orbit terms. In r²SCAN those are a mean of 0.36 eV (6%) off, and the differences between elements 0.51 eV (25%), of which 94% have the right sign. The three thresholds meet the marks that were set beforehand, but those differences miss theirs, of 20%, so a comparison between elemental solids is rough. Si's own cohesive energy is 4.67 eV, 0.2% over its sublimation enthalpy at 298 K (CODATA, 1989). Its bonds to other elements weren't checked.", "slab": "F₈H₁₆Si₅₆, over 118 Å². The slab was cut from the bulk crystal, with 7 atomic layers and an H-capped back. The lowest 2 layers and their H are held. Its lattice is r²SCAN+rVV10's, from our DFT code. Its free atoms were relaxed in r²SCAN in VASP, to a largest force of 0.04 eV/Å.", "threshold_in_r²SCAN": {"eV": 8.62, "between_eV": [8.305, 8.762], "found": "where the spare energy vanishes, by interpolation", "the_Si_leaves_just_above_it_as": "SiF", "ratio_to_the_frozen_removal_energy": 1.38, "note": "After a kick of 8.305 eV, SiF comes clear, but too slowly along the normal to get away. It then still has 0.6 eV of sideways motion, and wasn't followed further, so it might bounce off, and a kick under this threshold remove it in the end."}, "the_kicked_atoms": {"about": "In r²SCAN, before the kick. Bonds are judged by distance, up to 1.25 times the covalent radii's sum, but none is counted between a compound's cations, and only one for an H on a non-metal. Bader's charges scatter by about 0.1 e between like atoms, and divide a bond between the host's own atoms unreliably.", "kicked_mass_Da": 47.1, "depth_of_the_Si_under_the_highest_atom_Å": 1.51, "bonds_to_the_rest_Å": {"Si–Si": [2.35, 2.35, 2.42]}, "bonds_within_the_group_Å": {"Si–F": [1.61]}, "Bader_charges_e": {"the_kicked_Si": 0.82, "the_whole_group": -0.03, "mean_of_the_atoms_that_hold_it": {"Si": 0.26}}, "the_slab's_gap_on_these_k_points_eV": 1.44}, "frozen_removal_energy": {"about": "The energy to take the kicked atoms far away with every atom frozen, theirs and the slab's, as single points on the r²SCAN structure. The slab and the free atoms are each neutral, and each the lowest that a few starting spins led to. The other methods start from r²SCAN's electronic states, and only rVV10 has long-range dispersion. Nothing relaxes, so it's more than a desorption energy.", "eV": {"r²SCAN": 6.23, "r²SCAN+rVV10": 6.41, "PBEsol": 6.13, "RPBE": 5.46, "HSE06": 6.29}, "the_methods": "agree that it costs energy", "spread_eV": 0.94, "spread_%_of_r²SCAN's": 15.2, "moments_in_r²SCAN_μB": {"free SiF": 1, "the slab that is left": 1.0}}, "trials_in_r²SCAN": [{"kick_eV": 8.305, "outcome": "SiF comes clear, but would fall back", "after_fs": 274, "steps_calculated": 96, "highest_rise_of_the_group's_centre_Å": 4.24, "kinetic_energy_along_the_normal_eV": 0.04, "binding_that_remains_eV": 0.13, "spare_eV": -0.15, "gained_by_changes_of_spin_state_eV": 0.02, "drift_of_the_total_energy_%_of_the_kick": 1.4}, {"kick_eV": 8.762, "outcome": "SiF leaves", "after_fs": 199, "steps_calculated": 76, "highest_rise_of_the_group's_centre_Å": 4.54, "kinetic_energy_along_the_normal_eV": 0.37, "binding_that_remains_eV": 0.22, "spare_eV": 0.07, "gained_by_changes_of_spin_state_eV": 0.03, "drift_of_the_total_energy_%_of_the_kick": 1.3}, {"kick_eV": 9.244, "outcome": "SiF leaves", "after_fs": 173, "steps_calculated": 72, "highest_rise_of_the_group's_centre_Å": 4.69, "kinetic_energy_along_the_normal_eV": 0.76, "binding_that_remains_eV": 0.23, "spare_eV": 0.45, "gained_by_changes_of_spin_state_eV": 0.03, "drift_of_the_total_energy_%_of_the_kick": 1.3}, {"kick_eV": 9.956, "outcome": "SiF leaves", "after_fs": 149, "steps_calculated": 74, "highest_rise_of_the_group's_centre_Å": 4.83, "kinetic_energy_along_the_normal_eV": 1.41, "binding_that_remains_eV": 0.19, "spare_eV": 1.14, "gained_by_changes_of_spin_state_eV": 0.04, "drift_of_the_total_energy_%_of_the_kick": 1.2}], "the_slowest_flight_that_left": {"about": "In r²SCAN, after the kick of 8.762 eV. The rise, the kinetic energy and the pull are along the normal, for the centre of mass of the kicked atoms with any ligands that hung on them, less any that have broken away. Their moment is that within the PAW spheres, which hold only part of it.", "columns": ["fs", "rise_Å", "kinetic_energy_eV", "the_cell's_potential_energy_eV", "pull_back_eV_per_Å", "moment_μB"], "rows": [[10.4, 0.55, 6.16, 1.21, 3.34, 0.0], [20.09, 1.0, 4.4, 2.99, 4.23, 0.0], [33.67, 1.51, 2.64, 4.58, 2.3, 0.0], [52.88, 2.07, 1.7, 5.33, 1.28, 0.0], [70.94, 2.51, 1.22, 5.9, 0.91, 0.0], [95.08, 3.0, 0.86, 6.42, 0.63, 0.0], [125.2, 3.52, 0.62, 6.59, 0.39, 0.15], [159.79, 4.03, 0.46, 6.63, 0.22, 0.23], [199.02, 4.54, 0.37, 6.54, 0.17, 0.26]], "hardest_pull_eV_per_Å": 4.23, "at_a_rise_of_Å": 1.0, "as_SiF_comes_clear": {"angle_from_the_normal_deg": 53, "kinetic_energy_of_its_sideways_motion_eV": 0.66, "kinetic_energy_of_its_rotation_and_vibration_eV": 0.28, "kinetic_energy_of_the_slab_eV": 1.02, "largest_move_of_an_atom_of_the_slab_Å": 1.48}}, "tests_of_the_method": {"The frozen removal energy in r²SCAN on a Γ-centred 3×3 mesh": {"eV": 6.23, "difference_eV": 0.0, "difference_%": 0.0}}, "structure": {"about": "In Å, with atoms counted from 0.", "cell": [[10.872, 0.0, 0.0], [0.0, 10.872, 0.0], [0.0, 0.0, 24.4]], "symbols": ["Si", "Si", "Si", "Si", "Si", "Si", "Si", "Si", "Si", "Si", "Si", "Si", "Si", "Si", "Si", "Si", "Si", "Si", "Si", "Si", "Si", "Si", "Si", "Si", "Si", "Si", "Si", "Si", "Si", "Si", "Si", "Si", "Si", "Si", "Si", "Si", "Si", "Si", "Si", "Si", "Si", "Si", "Si", "Si", "Si", "Si", "Si", "Si", "Si", "Si", "Si", "Si", "Si", "Si", "Si", "Si", "H", "H", "H", "H", "H", "H", "H", "H", "H", "H", "H", "H", "H", "H", "H", "H", "F", "F", "F", "F", "F", "F", "F", "F"], "positions": [[5.436, 5.436, 2.927], [8.154, 8.154, 2.927], [5.436, 0.0, 2.927], [8.154, 2.718, 2.927], [0.0, 5.436, 2.927], [2.718, 8.154, 2.927], [0.0, 0.0, 2.927], [2.718, 2.718, 2.927], [9.513, 6.795, 4.286], [1.359, 9.513, 4.286], [9.513, 1.359, 4.286], [1.359, 4.077, 4.286], [4.077, 6.795, 4.286], [6.795, 9.513, 4.286], [4.077, 1.359, 4.286], [6.795, 4.077, 4.286], [8.173, 5.416, 5.643], [0.019, 8.134, 5.643], [8.134, 0.019, 5.643], [10.852, 2.737, 5.643], [2.699, 5.455, 5.643], [5.416, 8.173, 5.643], [2.737, 10.852, 5.643], [5.455, 2.699, 5.643], [1.359, 6.795, 7.069], [4.077, 9.513, 7.069], [1.359, 1.359, 6.93], [4.077, 4.077, 6.93], [6.795, 6.795, 6.931], [9.513, 9.513, 6.931], [6.795, 1.359, 7.069], [9.512, 4.077, 7.069], [0.0, 5.436, 8.46], [2.718, 8.154, 8.461], [0.0, 0.0, 8.257], [2.718, 2.718, 8.257], [5.436, 5.435, 8.257], [8.154, 8.153, 8.258], [5.436, 0.0, 8.46], [8.154, 2.718, 8.461], [4.133, 6.738, 9.727], [6.85, 9.457, 9.727], [4.02, 1.415, 9.727], [6.738, 4.133, 9.728], [9.457, 6.85, 9.729], [1.302, 9.568, 9.728], [9.569, 1.303, 9.728], [1.415, 4.02, 9.727], [3.222, 4.932, 10.926], [5.939, 7.65, 10.926], [2.215, 0.503, 10.927], [4.931, 3.221, 10.927], [7.649, 5.939, 10.927], [10.367, 8.658, 10.928], [8.656, 10.368, 10.926], [0.505, 2.214, 10.927], [4.63, 4.63, 2.004], [6.241, 6.241, 2.004], [7.348, 7.348, 2.004], [8.959, 8.959, 2.004], [4.632, 10.068, 2.0], [6.24, 0.804, 2.0], [7.35, 1.914, 2.0], [8.958, 3.522, 2.0], [0.804, 6.24, 2.0], [10.068, 4.632, 2.0], [3.522, 8.958, 2.0], [1.914, 7.35, 2.0], [0.806, 0.806, 2.004], [10.066, 10.066, 2.004], [1.912, 1.912, 2.004], [3.523, 3.523, 2.004], [2.828, 5.325, 12.437], [5.547, 8.043, 12.438], [2.609, 0.111, 12.438], [5.322, 2.826, 12.438], [8.041, 5.548, 12.439], [10.758, 8.268, 12.44], [8.263, 10.76, 12.438], [0.113, 2.608, 12.438]], "held_atoms": [0, 1, 2, 3, 4, 5, 6, 7, 8, 9, 10, 11, 12, 13, 14, 15, 56, 57, 58, 59, 60, 61, 62, 63, 64, 65, 66, 67, 68, 69, 70, 71], "kicked_atoms": [48, 72], "direction_of_the_kick": [0.281, 0.316, 0.906], "moves_of_over_0.2_Å_by_the_end_of_the_trial_at_8.762_eV": {"Si 40": [-0.27, -0.21, -0.06], "Si 41": [-0.13, -0.03, 0.17], "Si 46": [0.07, 0.08, 0.17], "Si 47": [0.11, 0.34, -0.09], "Si 48": [2.34, 2.25, 4.99], "Si 49": [-0.21, -0.19, 0.0], "Si 51": [0.65, -0.57, 0.25], "Si 55": [0.18, 0.32, 0.04], "F 72": [4.29, 1.7, 3.87], "F 73": [-0.06, -0.34, 0.1], "F 75": [1.12, -0.96, -0.15], "F 76": [-0.15, 0.25, 0.14], "F 78": [0.1, 0.05, 0.19], "F 79": [0.33, 0.36, 0.06]}}, "run_times": ["r²SCAN relaxation in VASP (80 atoms): 290 s on 32 vCPUs (Intel Xeon).", "single point in VASP (r²SCAN), 8 runs (78 to 80 atoms): 180 to 553 s each on 32 vCPUs (AMD EPYC).", "single points of a free atom or molecule in VASP, in several spin states (r²SCAN), 5 runs (2 atoms): 33 to 59 s each on 16 vCPUs (AMD EPYC, Intel Xeon).", "a leg of a r²SCAN trajectory in VASP, 11 runs (80 atoms): 1,190 to 5,326 s each on 32 vCPUs (AMD EPYC, Intel Xeon).", "single points in VASP (r²SCAN, r²SCAN+rVV10, PBEsol, RPBE), 2 runs (78 to 80 atoms): 206 to 447 s each on 32 vCPUs (AMD EPYC).", "single points of a free atom or molecule in VASP, in several spin states (r²SCAN, r²SCAN+rVV10, PBEsol, RPBE) (2 atoms): 78 s on 16 vCPUs (AMD EPYC).", "r²SCAN single point in VASP, with Bader's charges by critic2 (80 atoms): 133 s on 32 vCPUs (AMD EPYC).", "single points in VASP (r²SCAN, HSE06), 2 runs (78 to 80 atoms): 913 to 1,823 s each on 32 vCPUs (AMD EPYC, Intel Xeon).", "single points of a free atom or molecule in VASP, in several spin states (r²SCAN, HSE06) (2 atoms): 71 s on 16 vCPUs (AMD EPYC)."]}